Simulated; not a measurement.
{"formula": "Y2Ir4Ga3Al", "space_group": "P-4m2", "property": "optical response and colour of a metal", "method": {"name": "r²SCAN", "program": "dft", "known_error": "In our tests on 21 metals, its reflectance near 633 nm missed the measured one by 4 percentage points in the median, but by 19 to 28 in copper, TiN and AuAl₂, and in an earlier test by 38 in VN."}, "notes": ["The spectrum is that of independent particles, without local fields or spin–orbit coupling. The free electrons' damping isn't calculated, but taken as 0.1 eV. The transitions between bands are smeared by 0.1 eV, and their lifetimes, which would smooth peaks and dips, are left out.", "A reflectance is a flat surface's at normal incidence, and the colour is that of its mirror reflection in daylight. They and ε are means over polarisations. The film is free-standing and has that mean ε, and the sunlight is AM1.5G. The sphere is far smaller than the wavelength, and a value for a range is a mean over photon energy.", "The lowest plasmon is taken as the first energy at which ε₁ rises through zero with an ε₂ under 2, or under 5 if that zero is sharp. The strongest peak of energy loss can lie far higher. Over 8 eV ε₁ often grazes zero, so the plasmon can be many eV wide, and another zero could have counted. Its energy hasn't been tested against measurement."], "values": {"unscreened_plasma_energy_of_free_electrons_eV": 4.24, "least_unscreened_plasma_energy_over_polarisations_eV": 3.64, "polarisation_of_plasmon_and_onset": "across c", "lowest_plasmon_eV": 17.78, "interband_onset_eV": null, "reflectance_percent": {"450 nm": 55, "550 nm": 54, "633 nm": 54, "650 nm": 54}, "permittivity_at_633_nm": {"ε1": 2.1, "ε2": 23}, "interband_ε2": {"0.5 eV": 50, "0.75 eV": 40, "1 eV": 25, "1.25 eV": 15, "1.5 eV": 21, "2 eV": 23, "3 eV": 15, "5 eV": 6.6}, "colour_CIELAB": {"L*": 78, "a*": 1, "b*": -1, "C*": 2}, "sunlight_absorbed_by_an_opaque_piece_percent": 42, "daylight_through_a_10_nm_film_percent": 21, "width_of_hyperbolic_range_eV": 0.0, "absorption_of_a_small_sphere_in_water_um2_per_um3": {"400 to 700 nm": 14, "700 to 1350 nm": 5.9}, "mean_interband_ε2_from_800_to_2500_nm": 29}, "structure": {"cell": {"a": 4.194, "c": 10.181}, "sites": [["Y", "2g", 0, 0.5, 0.2334], ["Ir", "1a", 0, 0, 0], ["Ir", "1b", 0.5, 0.5, 0], ["Ir", "2g", 0, 0.5, 0.6323], ["Ga", "1c", 0.5, 0.5, 0.5], ["Ga", "2g", 0, 0.5, 0.8722], ["Al", "1d", 0, 0, 0.5]], "relaxed_in": "r²SCAN", "starting_structure": "a calculated one from the Alexandria database"}, "ground_state": {"method": "r²SCAN", "program": "dft", "energy_above_hull_meV_per_atom": 49, "magnetic_order": "none"}, "notes_on_the_results": {"notes": ["The free electrons' plasma energy is 4.24 eV (4.5 across c and 3.6 along c). The plasmon is given for light polarised across c, where the crystal conducts best. That polarisation's ε₁ first rises through zero at 1.13 eV, but with an ε₂ of 15 that is too damped to count as a plasmon. The lowest zero that is sharp, or has little loss, is the plasmon at 17.78 eV.", "Up to 8 eV, the mean ε₂ of the transitions between bands has a local peak of 23 at 1.7 eV. For light polarised across c, the ε₂ of the transitions between bands is already over 1 at 0.3 eV, the lowest energy that is looked at, so no onset is given. A clear window, in which it stays under 1 just above the plasmon, is looked for only where the plasmon lies under 5 eV.", "At 633 nm, depending on the polarisation, it reflects 57% across c and 50% along c, a contrast of 7 points.", "The absorption of a small sphere of it in water has no strong, clear peak between 0.5 and 5 eV, but rises to 58 μm² per μm³ by 5 eV. The sphere's plasmon needs ε₁ near −3.5 and a small ε₂.", "From 1.14 eV to 1.87 eV, ε₁ is negative for one polarisation and positive for another, and that is the widest of several such stretches. But to count as hyperbolic it has to be larger in size than ε₂ in both, and no such range is 0.05 eV wide. Within that stretch it comes nearest at 1.33 eV, where ε is 10 + 17i across c and −11 + 17i along c."]}, "run_times": {"this_property": ["r²SCAN single point with independent-particle optics (10 atoms, 384 k-points, 192-point k-mesh for the optics, 154 bands, k·p interpolation between the k-points): 94 s on 4 vCPUs (AMD EPYC)."]}}